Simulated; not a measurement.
{"material": "monolayer MoTe₂ on Mo(110)", "family": "contacts to monolayer semiconductors", "design": {"channel": "MoTe2", "contact": "Mo", "face": null}, "system": "monolayer MoTe₂ on Mo(110)", "channel": "MoTe₂", "contact": "Mo", "contact_structure": "bcc", "contact_face": "(110)", "method": "One unstrained sheet on a slab of the contact, relaxed in r²SCAN+rVV10 by our DFT code, with 0.1 eV of Gaussian smearing, from a structure that the learned potential PET-MAD had chosen and relaxed. The free sheet's HSE06 band edges, with spin–orbit shifts from r²SCAN in VASP, are placed by the electrostatic potential at the sheet's innermost atoms. The values are the cells' weighted mean.", "check_against_measurements": {"summary": "Against published spectra of 18 monolayers on clean conductors (such as those of Bruix et al.), hole barriers were 0.20 eV off (root mean square, and 0.64 at worst), and the change from one channel to another 0.13 eV off, while three monolayer transistors' electron barriers (Xing et al. and Liu et al.) were 0.16 to 0.63 eV under the calculated ones. The change from one contact to another is much less sure: in those spectra it was 0.23 eV off, no better than predicting no change (0.20), and in devices, mostly of thicker flakes that were calculated as one sheet, it was 0.34 eV off against 0.42, a gain that rests on one laboratory's series, with only 5 of 14 large calculated changes measured at half their size or more. One more measured contact gave no result, as its relaxation didn't settle. A later comparison, with one spectrum each of MoSSe, WSSe, PtTe₂, phosphorene, arsenene and PbI₂ (such as that of Sakano et al.), was worse: their hole barriers were 0.38 eV off (0.73 for phosphorene), and a change of channel 0.41 eV, against 0.73 for predicting none. Beyond those, only the dichalcogenides of Mo and W, PtSe₂, InSe and GaSe were compared. The other properties, the metallic compounds and most of the other contacts weren't.", "properties": {"electron barrier": {"bar": "missed, with an error of 0.23 eV in a change of contact in spectra, against 0.20 for predicting no change, though it met the bar in devices and, over all the spectra, for a change of channel", "least_change_taken_as_resolved": "0.45 eV"}, "hole barrier": {"bar": "missed, with an error of 0.23 eV in a change of contact in spectra, against 0.20 for predicting no change, though it met the bar in devices and, over all the spectra, for a change of channel", "least_change_taken_as_resolved": "0.45 eV"}}, "failed": {"a barrier's change between two contacts, against spectra": "an error in a change of 0.23 eV, against a bar of 0.40 and 0.20 for predicting no change, though it beat that against devices"}}, "limits": "This is an ideal, clean and static contact to an undoped sheet, unlike a metal that is evaporated straight onto one. The free sheet's edges are moved rigidly, which leaves out the contact's screening of the gap and the mixing of their states. Barriers read from transistors can be far lower. Only Fe, Co and Ni have spin, and no charge density wave is looked for. The sheet can shift one thin slab's work function by up to about 0.3 eV.", "caution": "Some of these results are doubtful; see the notes after them.", "definitions": "The electron barrier is the sheet's conduction edge less the Fermi level, and the hole barrier the Fermi level less its valence edge. The spacing is between the two facing planes of atoms. The work of separation parts the two without letting either relax.", "free_sheet": {"lattice_A": [3.539, 3.539], "ionisation_energy_eV": 5.079, "electron_affinity_eV": 3.703}, "values": {"electron_barrier_eV": 0.632, "hole_barrier_eV": 0.744, "work_function_of_slab_underside_eV": 4.77, "vacuum_level_change_on_adding_sheet_eV": -0.525, "rigid_work_of_separation_J_per_m2": 1.59, "spacing_between_outer_planes_A": 2.616}, "cells": [{"contact_thickness": "4 planes", "contact_strains": [-0.005, -0.0251], "area_A2": 54.23, "weight": 0.5, "values": {"electron_barrier_eV": 0.641, "hole_barrier_eV": 0.735, "work_function_of_slab_underside_eV": 4.772, "vacuum_level_change_on_adding_sheet_eV": -0.519, "rigid_work_of_separation_J_per_m2": 1.583, "spacing_between_outer_planes_A": 2.615}, "largest_force_eV_per_A": 0.029, "structure_from_learned_potential": {"cell_A": [[-0.0, 6.129, 0.0], [-8.847, -3.065, 0.0], [0.0, 0.0, 26.912]], "symbols": ["Mo", "Te", "Te", "Mo", "Te", "Te", "Mo", "Te", "Te", "Mo", "Te", "Te", "Mo", "Te", "Te", "Mo", "Mo", "Mo", "Mo", "Mo", "Mo", "Mo", "Mo", "Mo", "Mo", "Mo", "Mo", "Mo", "Mo", "Mo", "Mo", "Mo", "Mo", "Mo", "Mo", "Mo", "Mo", "Mo", "Mo", "Mo", "Mo", "Mo", "Mo", "Mo", "Mo", "Mo", "Mo"], "positions_A": [[-8.568, 3.934, 18.045], [-8.592, 6.165, 19.707], [-8.595, 6.154, 16.426], [-5.056, 4.014, 18.059], [-4.993, 6.16, 19.78], [-4.984, 6.147, 16.332], [-6.725, 7.326, 18.044], [-6.801, 9.234, 19.912], [-6.803, 9.244, 16.044], [-1.658, 4.232, 18.044], [-1.494, 6.18, 19.882], [-1.499, 6.184, 16.088], [-3.164, 7.266, 18.057], [-3.285, 9.247, 19.877], [-3.279, 9.236, 16.142], [-6.635, -1.52, 13.634], [-4.456, -0.004, 13.674], [-6.639, 1.54, 13.654], [-0.002, 0.005, 13.648], [-2.218, 1.537, 13.666], [-4.411, 3.064, 13.628], [0.021, 3.066, 13.7], [-2.203, 4.604, 13.678], [-6.635, 3.065, 11.459], [-4.424, -1.532, 11.459], [-6.635, 0.0, 11.459], [-8.847, 1.532, 11.459], [-2.212, 0.0, 11.459], [-4.424, 1.532, 11.459], [-8.847, -1.532, 11.459], [-2.212, 3.065, 11.459], [-6.635, 1.532, 9.174], [-4.424, 3.065, 9.174], [-6.635, -1.532, 9.174], [-8.847, 0.0, 9.174], [-2.212, 4.597, 9.174], [-4.424, 0.0, 9.174], [-8.847, -3.065, 9.174], [-2.212, 1.532, 9.174], [-6.635, 0.0, 7.0], [-4.424, 1.532, 7.0], [-6.635, 3.065, 7.0], [-8.847, -1.532, 7.0], [-2.212, 3.065, 7.0], [-4.424, -1.532, 7.0], [-8.847, 1.532, 7.0], [-2.212, 0.0, 7.0]]}, "structure_after_dft": {"cell_A": [[-0.0, 6.129, 0.0], [-8.847, -3.065, 0.0], [0.0, 0.0, 26.912]], "symbols": ["Mo", "Te", "Te", "Mo", "Te", "Te", "Mo", "Te", "Te", "Mo", "Te", "Te", "Mo", "Te", "Te", "Mo", "Mo", "Mo", "Mo", "Mo", "Mo", "Mo", "Mo", "Mo", "Mo", "Mo", "Mo", "Mo", "Mo", "Mo", "Mo", "Mo", "Mo", "Mo", "Mo", "Mo", "Mo", "Mo", "Mo", "Mo", "Mo", "Mo", "Mo", "Mo", "Mo", "Mo", "Mo"], "positions_A": [[-8.529, 4.439, 18.108], [-8.523, 6.532, 19.826], [-8.545, 6.473, 16.318], [-4.979, 4.45, 18.117], [-4.989, 6.534, 19.846], [-4.945, 6.474, 16.306], [-6.743, 7.571, 18.025], [-6.754, 9.563, 19.886], [-6.757, 9.631, 16.207], [-1.493, 4.473, 18.052], [-1.454, 6.492, 19.878], [-1.399, 6.518, 16.203], [-3.18, 7.537, 18.077], [-3.202, 9.566, 19.882], [-3.276, 9.56, 16.228], [-6.631, -1.604, 13.65], [-4.436, 0.033, 13.638], [-6.632, 1.522, 13.617], [-0.007, 0.02, 13.651], [-2.207, 1.504, 13.632], [-4.413, 3.087, 13.656], [0.007, 3.101, 13.632], [-2.213, 4.579, 13.621], [-6.635, 3.065, 11.431], [-4.424, -1.532, 11.431], [-6.635, 0.0, 11.431], [-8.847, 1.532, 11.431], [-2.212, 0.0, 11.431], [-4.424, 1.532, 11.431], [-8.847, -1.532, 11.431], [-2.212, 3.065, 11.431], [-6.635, 1.532, 9.181], [-4.424, 3.065, 9.181], [-6.635, -1.532, 9.181], [-8.847, 0.0, 9.181], [-2.212, 4.597, 9.181], [-4.424, 0.0, 9.181], [-8.847, -3.065, 9.181], [-2.212, 1.532, 9.181], [-6.635, 0.0, 7.016], [-4.424, 1.532, 7.016], [-6.635, 3.065, 7.016], [-8.847, -1.532, 7.016], [-2.212, 3.065, 7.016], [-4.424, -1.532, 7.016], [-8.847, 1.532, 7.016], [-2.212, 0.0, 7.016]]}}, {"contact_thickness": "5 planes", "contact_strains": [-0.005, -0.0251], "area_A2": 54.23, "weight": 0.5, "values": {"electron_barrier_eV": 0.623, "hole_barrier_eV": 0.752, "work_function_of_slab_underside_eV": 4.768, "vacuum_level_change_on_adding_sheet_eV": -0.531, "rigid_work_of_separation_J_per_m2": 1.598, "spacing_between_outer_planes_A": 2.617}, "largest_force_eV_per_A": 0.021, "structure_from_learned_potential": {"cell_A": [[-0.0, 6.129, 0.0], [-8.847, -3.065, 0.0], [0.0, 0.0, 29.175]], "symbols": ["Mo", "Te", "Te", "Mo", "Te", "Te", "Mo", "Te", "Te", "Mo", "Te", "Te", "Mo", "Te", "Te", "Mo", "Mo", "Mo", "Mo", "Mo", "Mo", "Mo", "Mo", "Mo", "Mo", "Mo", "Mo", "Mo", "Mo", "Mo", "Mo", "Mo", "Mo", "Mo", "Mo", "Mo", "Mo", "Mo", "Mo", "Mo", "Mo", "Mo", "Mo", "Mo", "Mo", "Mo", "Mo", "Mo", "Mo", "Mo", "Mo", "Mo", "Mo", "Mo", "Mo"], "positions_A": [[-8.572, 3.932, 20.307], [-8.594, 6.165, 21.967], [-8.598, 6.153, 18.69], [-5.06, 4.016, 20.32], [-4.996, 6.163, 22.042], [-4.986, 6.148, 18.594], [-6.726, 7.327, 20.305], [-6.804, 9.234, 22.175], [-6.806, 9.244, 18.305], [-1.662, 4.232, 20.306], [-1.498, 6.18, 22.145], [-1.502, 6.183, 18.349], [-3.166, 7.266, 20.318], [-3.288, 9.248, 22.139], [-3.284, 9.235, 18.405], [-6.634, -1.52, 15.897], [-4.458, -0.004, 15.937], [-6.639, 1.539, 15.917], [-0.002, 0.005, 15.911], [-2.218, 1.537, 15.928], [-4.409, 3.064, 15.891], [0.022, 3.066, 15.964], [-2.202, 4.604, 15.941], [-6.635, 3.065, 13.718], [-4.424, -1.532, 13.718], [-6.635, 0.0, 13.718], [-8.847, 1.532, 13.718], [-2.212, 0.0, 13.718], [-4.424, 1.532, 13.718], [-8.847, -1.532, 13.718], [-2.212, 3.065, 13.718], [-6.635, 1.532, 11.442], [-4.424, 3.065, 11.442], [-6.635, -1.532, 11.442], [-8.847, 0.0, 11.442], [-2.212, 4.597, 11.442], [-4.424, 0.0, 11.442], [-8.847, -3.065, 11.442], [-2.212, 1.532, 11.442], [-6.635, 0.0, 9.176], [-4.424, 1.532, 9.176], [-6.635, 3.065, 9.176], [-8.847, -1.532, 9.176], [-2.212, 3.065, 9.176], [-4.424, -1.532, 9.176], [-8.847, 1.532, 9.176], [-2.212, 0.0, 9.176], [-6.635, -1.532, 7.0], [-4.424, 0.0, 7.0], [-6.635, 1.532, 7.0], [-8.847, -3.065, 7.0], [-2.212, 1.532, 7.0], [-4.424, 3.065, 7.0], [-8.847, 0.0, 7.0], [-2.212, 4.597, 7.0]]}, "structure_after_dft": {"cell_A": [[-0.0, 6.129, 0.0], [-8.847, -3.065, 0.0], [0.0, 0.0, 29.175]], "symbols": ["Mo", "Te", "Te", "Mo", "Te", "Te", "Mo", "Te", "Te", "Mo", "Te", "Te", "Mo", "Te", "Te", "Mo", "Mo", "Mo", "Mo", "Mo", "Mo", "Mo", "Mo", "Mo", "Mo", "Mo", "Mo", "Mo", "Mo", "Mo", "Mo", "Mo", "Mo", "Mo", "Mo", "Mo", "Mo", "Mo", "Mo", "Mo", "Mo", "Mo", "Mo", "Mo", "Mo", "Mo", "Mo", "Mo", "Mo", "Mo", "Mo", "Mo", "Mo", "Mo", "Mo"], "positions_A": [[-8.523, 4.449, 20.364], [-8.518, 6.537, 22.085], [-8.54, 6.473, 18.564], [-4.966, 4.453, 20.372], [-4.983, 6.538, 22.1], [-4.942, 6.475, 18.557], [-6.742, 7.567, 20.28], [-6.748, 9.566, 22.137], [-6.747, 9.639, 18.471], [-1.486, 4.468, 20.305], [-1.45, 6.493, 22.128], [-1.393, 6.518, 18.46], [-3.179, 7.543, 20.329], [-3.196, 9.567, 22.14], [-3.27, 9.562, 18.477], [-6.637, -1.601, 15.907], [-4.43, 0.031, 15.888], [-6.631, 1.519, 15.874], [-0.01, 0.016, 15.896], [-2.207, 1.504, 15.89], [-4.414, 3.085, 15.9], [0.006, 3.098, 15.881], [-2.212, 4.579, 15.878], [-6.635, 3.065, 13.694], [-4.424, -1.532, 13.694], [-6.635, 0.0, 13.694], [-8.847, 1.532, 13.694], [-2.212, 0.0, 13.694], [-4.424, 1.532, 13.694], [-8.847, -1.532, 13.694], [-2.212, 3.065, 13.694], [-6.635, 1.532, 11.444], [-4.424, 3.065, 11.444], [-6.635, -1.532, 11.444], [-8.847, 0.0, 11.444], [-2.212, 4.597, 11.444], [-4.424, 0.0, 11.444], [-8.847, -3.065, 11.444], [-2.212, 1.532, 11.444], [-6.635, 0.0, 9.188], [-4.424, 1.532, 9.188], [-6.635, 3.065, 9.188], [-8.847, -1.532, 9.188], [-2.212, 3.065, 9.188], [-4.424, -1.532, 9.188], [-8.847, 1.532, 9.188], [-2.212, 0.0, 9.188], [-6.635, -1.532, 7.034], [-4.424, 0.0, 7.034], [-6.635, 1.532, 7.034], [-8.847, -3.065, 7.034], [-2.212, 1.532, 7.034], [-4.424, 3.065, 7.034], [-8.847, 0.0, 7.034], [-2.212, 4.597, 7.034]]}}], "notes_on_the_results": {"notes": ["the sheet is chemically bound, by over 1 J/m², so mixed states may lie in its gap, and the barriers only say where the free sheet's edges would lie"]}, "run_times": ["starting structure from the learned potential PET-MAD, 2 runs (47 to 55 atoms): 31 to 38 s each on 16 vCPUs (AMD EPYC).", "r²SCAN+rVV10 relaxation in our DFT code, 2 runs (47 to 55 atoms): 306 to 1,182 s each on 16 vCPUs (AMD EPYC, Intel Xeon).", "r²SCAN+rVV10 single point in our DFT code, 2 runs (47 to 55 atoms): 201 to 257 s each on 16 vCPUs (AMD EPYC).", "r²SCAN+rVV10 single points on the whole and its two parts in our DFT code, 2 runs (47 to 55 atoms): 140 to 158 s each on 16 vCPUs (AMD EPYC, Intel Xeon)."]}